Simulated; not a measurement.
{"formula": "PrIn2Cl5", "space_group": "Pnma", "property": "infrared spectrum", "method": {"name": "r²SCAN+rVV10, from the harmonic vibrations at Γ and the Born charges, with the response to a field in r²SCAN", "program": "our DFT code", "known_error": "In our tests of r²SCAN on 200 measured infrared and Raman lines of 41 crystals, half of the frequencies were within 1.6% and nine in ten within 7%, soft ones worst, but no intensity was compared with a measurement; none of those tests used our PAW files with 4f in the core."}, "notes": ["By symmetry, the optical modes are 14Ag + 10B1g + 14B2g + 10B3g, seen in Raman spectra alone; 13B1u + 9B2u + 13B3u, seen in infrared spectra alone; and 10Au, seen in neither.", "Only a few kinds of bond are examined in naming a mode's motion, so it may also stretch others.", "The lines are at their harmonic, transverse frequencies. Stability away from Γ wasn't calculated. Intensities are areas, averaged over directions and for a mole of the formula as it's written. A relative one has the largest as 100, and is null where symmetry forbids the line. Brackets give the direction of the field that is absorbed. Only the main shares of the kinetic energy are given.", "The remaining notes are on the crystal's structure and ground state.", "Pr is calculated as trivalent, with its 4f electrons held in the core, so their moment and levels are left out. Its PAW file is pslibrary's, regenerated with an added f projector that was set by agreement with VASP.", "The gap in r²SCAN+rVV10 is usually too narrow, but the 4f levels that are left out, above all Pr's and Tb's, can really lie inside a wide gap, and make the real one narrower still."], "caution": "Some of these results are doubtful; see the notes after them.", "structure": {"cell": {"a": 12.559, "b": 8.832, "c": 7.991}, "sites": [["Pr", "4c", 0.0067, 0.25, 0.0785], ["In", "8d", 0.1703, 0.0091, 0.5572], ["Cl", "4c", 0.0038, 0.25, 0.4306], ["Cl", "4c", 0.1913, 0.25, 0.8875], ["Cl", "4c", 0.2884, 0.25, 0.3415], ["Cl", "8d", 0.0738, 0.5457, 0.1719]], "relaxed_in": "r²SCAN+rVV10", "starting_structure": "a calculated one from the Materials Project"}, "values": {"infrared_active_lines": 35, "strongest_line_cm-1": 83, "its_intensity_km_per_mol": 216, "total_intensity_km_per_mol": 1772, "highest_polar_longitudinal_frequency_cm-1": 252, "lines": [{"frequency_cm-1": 25, "symmetry": "B3g", "relative_intensity": null, "raman_active": true, "kinetic_energy": "In 91%"}, {"frequency_cm-1": 25, "symmetry": "B1g", "relative_intensity": null, "raman_active": true, "kinetic_energy": "In 99%"}, {"frequency_cm-1": 25, "symmetry": "Au", "relative_intensity": null, "raman_active": false, "kinetic_energy": "In 99%"}, {"frequency_cm-1": 29, "symmetry": "B2u (∥ b)", "relative_intensity": 38, "raman_active": false, "kinetic_energy": "In 60%, Cl 32%"}, {"frequency_cm-1": 30, "symmetry": "Ag", "relative_intensity": null, "raman_active": true, "kinetic_energy": "In 85%"}, {"frequency_cm-1": 36, "symmetry": "B1u (∥ c)", "relative_intensity": 0, "raman_active": false, "kinetic_energy": "In 54%, Pr 28%, Cl 18%"}, {"frequency_cm-1": 37, "symmetry": "B3u (∥ a)", "relative_intensity": 0, "raman_active": false, "kinetic_energy": "Pr 46%, Cl 35%, In 20%"}, {"frequency_cm-1": 38, "symmetry": "B3g", "relative_intensity": null, "raman_active": true, "kinetic_energy": "In 64%, Cl 35%"}, {"frequency_cm-1": 38, "symmetry": "Au", "relative_intensity": null, "raman_active": false, "kinetic_energy": "In 84%"}, {"frequency_cm-1": 40, "symmetry": "B2u (∥ b)", "relative_intensity": 0, "raman_active": false, "kinetic_energy": "In 91%"}, {"frequency_cm-1": 41, "symmetry": "Au", "relative_intensity": null, "raman_active": false, "kinetic_energy": "In 51%, Pr 35%"}, {"frequency_cm-1": 43, "symmetry": "B1g", "relative_intensity": null, "raman_active": true, "kinetic_energy": "In 98%"}, {"frequency_cm-1": 46, "symmetry": "B1g", "relative_intensity": null, "raman_active": true, "kinetic_energy": "In 93%"}, {"frequency_cm-1": 46, "symmetry": "B2u (∥ b)", "relative_intensity": 21, "raman_active": false, "kinetic_energy": "In 51%, Cl 34%, Pr 15%"}, {"frequency_cm-1": 46, "symmetry": "B1u (∥ c)", "relative_intensity": 16, "raman_active": false, "kinetic_energy": "In 62%, Cl 21%, Pr 17%"}, {"frequency_cm-1": 46, "symmetry": "B3g", "relative_intensity": null, "raman_active": true, "kinetic_energy": "In 85%"}, {"frequency_cm-1": 47, "symmetry": "B2g", "relative_intensity": null, "raman_active": true, "kinetic_energy": "In 43%, Pr 41%, Cl 16%"}, {"frequency_cm-1": 51, "symmetry": "Ag", "relative_intensity": null, "raman_active": true, "kinetic_energy": "In 96%"}, {"frequency_cm-1": 52, "symmetry": "B3u (∥ a)", "relative_intensity": 50, "raman_active": false, "kinetic_energy": "In 54%, Cl 29%, Pr 17%"}, {"frequency_cm-1": 52, "symmetry": "Au", "relative_intensity": null, "raman_active": false, "kinetic_energy": "In 65%, Pr 23%"}, {"frequency_cm-1": 60, "symmetry": "Ag", "relative_intensity": null, "raman_active": true, "kinetic_energy": "In 71%, Pr 18%"}, {"frequency_cm-1": 60, "symmetry": "B1u (∥ c)", "relative_intensity": 0, "raman_active": false, "kinetic_energy": "In 49%, Cl 29%, Pr 22%"}, {"frequency_cm-1": 62, "symmetry": "B2g", "relative_intensity": null, "raman_active": true, "kinetic_energy": "In 89%"}, {"frequency_cm-1": 63, "symmetry": "B3u (∥ a)", "relative_intensity": 19, "raman_active": false, "kinetic_energy": "In 76%, Cl 22%"}, {"frequency_cm-1": 63, "symmetry": "B3g", "relative_intensity": null, "raman_active": true, "kinetic_energy": "Cl 53%, In 45%"}, {"frequency_cm-1": 66, "symmetry": "B2u (∥ b)", "relative_intensity": 37, "raman_active": false, "kinetic_energy": "In 52%, Cl 47%"}, {"frequency_cm-1": 68, "symmetry": "B2g", "relative_intensity": null, "raman_active": true, "kinetic_energy": "In 79%, Cl 19%"}, {"frequency_cm-1": 69, "symmetry": "Ag", "relative_intensity": null, "raman_active": true, "kinetic_energy": "Cl 47%, Pr 45%"}, {"frequency_cm-1": 70, "symmetry": "B1u (∥ c)", "relative_intensity": 23, "raman_active": false, "kinetic_energy": "In 82%"}, {"frequency_cm-1": 72, "symmetry": "Ag", "relative_intensity": null, "raman_active": true, "kinetic_energy": "Cl 62%, Pr 23%"}, {"frequency_cm-1": 77, "symmetry": "B2g", "relative_intensity": null, "raman_active": true, "kinetic_energy": "Pr 50%, Cl 34%, In 15%"}, {"frequency_cm-1": 77, "symmetry": "B3g", "relative_intensity": null, "raman_active": true, "kinetic_energy": "Cl 87%"}, {"frequency_cm-1": 79, "symmetry": "Au", "relative_intensity": null, "raman_active": false, "kinetic_energy": "Cl 99%"}, {"frequency_cm-1": 79, "symmetry": "B1g", "relative_intensity": null, "raman_active": true, "kinetic_energy": "Cl 93%"}, {"frequency_cm-1": 82, "symmetry": "B1u (∥ c)", "relative_intensity": 17, "raman_active": false, "kinetic_energy": "Cl 94%"}, {"frequency_cm-1": 83, "symmetry": "B2u (∥ b)", "relative_intensity": 100, "raman_active": false, "kinetic_energy": "Cl 75%, Pr 23%"}, {"frequency_cm-1": 84, "symmetry": "B2g", "relative_intensity": null, "raman_active": true, "kinetic_energy": "In 39%, Cl 39%, Pr 22%"}, {"frequency_cm-1": 85, "symmetry": "Ag", "relative_intensity": null, "raman_active": true, "kinetic_energy": "Pr 50%, Cl 28%, In 22%"}, {"frequency_cm-1": 86, "symmetry": "B3u (∥ a)", "relative_intensity": 0, "raman_active": false, "kinetic_energy": "In 86%"}, {"frequency_cm-1": 91, "symmetry": "B3g", "relative_intensity": null, "raman_active": true, "kinetic_energy": "Cl 97%"}, {"frequency_cm-1": 93, "symmetry": "B2g", "relative_intensity": null, "raman_active": true, "kinetic_energy": "Cl 68%, Pr 17%, In 15%"}, {"frequency_cm-1": 95, "symmetry": "B1g", "relative_intensity": null, "raman_active": true, "kinetic_energy": "Cl 93%"}, {"frequency_cm-1": 98, "symmetry": "Ag", "relative_intensity": null, "raman_active": true, "kinetic_energy": "Cl 95%"}, {"frequency_cm-1": 102, "symmetry": "B3u (∥ a)", "relative_intensity": 72, "raman_active": false, "kinetic_energy": "Cl 89%"}, {"frequency_cm-1": 102, "symmetry": "B1u (∥ c)", "relative_intensity": 49, "raman_active": false, "kinetic_energy": "Cl 81%, Pr 17%"}, {"frequency_cm-1": 103, "symmetry": "B1g", "relative_intensity": null, "raman_active": true, "kinetic_energy": "Cl 65%, Pr 34%"}, {"frequency_cm-1": 106, "symmetry": "B2g", "relative_intensity": null, "raman_active": true, "kinetic_energy": "Cl 87%"}, {"frequency_cm-1": 107, "symmetry": "B3u (∥ a)", "relative_intensity": 2, "raman_active": false, "kinetic_energy": "Cl 82%"}, {"frequency_cm-1": 109, "symmetry": "Au", "relative_intensity": null, "raman_active": false, "kinetic_energy": "Cl 98%"}, {"frequency_cm-1": 110, "symmetry": "B2u (∥ b)", "relative_intensity": 4, "raman_active": false, "kinetic_energy": "Cl 98%"}, {"frequency_cm-1": 114, "symmetry": "B1g", "relative_intensity": null, "raman_active": true, "kinetic_energy": "Cl 76%, Pr 24%"}, {"frequency_cm-1": 119, "symmetry": "Ag", "relative_intensity": null, "raman_active": true, "kinetic_energy": "Cl 91%"}, {"frequency_cm-1": 122, "symmetry": "B3g", "relative_intensity": null, "raman_active": true, "kinetic_energy": "Pr 54%, Cl 41%"}, {"frequency_cm-1": 122, "symmetry": "Au", "relative_intensity": null, "raman_active": false, "kinetic_energy": "Cl 94%"}, {"frequency_cm-1": 123, "symmetry": "B3u (∥ a)", "relative_intensity": 6, "raman_active": false, "kinetic_energy": "Cl 80%"}, {"frequency_cm-1": 124, "symmetry": "Ag", "relative_intensity": null, "raman_active": true, "kinetic_energy": "Cl 93%"}, {"frequency_cm-1": 125, "symmetry": "B2g", "relative_intensity": null, "raman_active": true, "kinetic_energy": "Cl 93%"}, {"frequency_cm-1": 126, "symmetry": "B1u (∥ c)", "relative_intensity": 7, "raman_active": false, "kinetic_energy": "Cl 96%"}, {"frequency_cm-1": 130, "symmetry": "B2u (∥ b)", "relative_intensity": 18, "raman_active": false, "kinetic_energy": "Cl 98%"}, {"frequency_cm-1": 135, "symmetry": "B3g", "relative_intensity": null, "raman_active": true, "kinetic_energy": "Cl 92%"}, {"frequency_cm-1": 138, "symmetry": "B1u (∥ c)", "relative_intensity": 6, "raman_active": false, "kinetic_energy": "Cl 92%"}, {"frequency_cm-1": 139, "symmetry": "Au", "relative_intensity": null, "raman_active": false, "kinetic_energy": "Cl 98%"}, {"frequency_cm-1": 152, "symmetry": "B1g", "relative_intensity": null, "raman_active": true, "kinetic_energy": "Cl 91%"}, {"frequency_cm-1": 153, "symmetry": "B3u (∥ a)", "relative_intensity": 5, "raman_active": false, "kinetic_energy": "Cl 90%"}, {"frequency_cm-1": 153, "symmetry": "B2g", "relative_intensity": null, "raman_active": true, "kinetic_energy": "Cl 96%"}, {"frequency_cm-1": 157, "symmetry": "B2u (∥ b)", "relative_intensity": 10, "raman_active": false, "kinetic_energy": "Cl 95%"}, {"frequency_cm-1": 160, "symmetry": "Au", "relative_intensity": null, "raman_active": false, "kinetic_energy": "Cl 96%"}, {"frequency_cm-1": 169, "symmetry": "Ag", "relative_intensity": null, "raman_active": true, "kinetic_energy": "Cl 98%", "motion": "stretches Pr–Cl"}, {"frequency_cm-1": 173, "symmetry": "B1u (∥ c)", "relative_intensity": 14, "raman_active": false, "kinetic_energy": "Cl 90%", "motion": "stretches Pr–Cl"}, {"frequency_cm-1": 179, "symmetry": "B3u (∥ a)", "relative_intensity": 2, "raman_active": false, "kinetic_energy": "Cl 96%", "motion": "stretches Pr–Cl"}, {"frequency_cm-1": 179, "symmetry": "B2g", "relative_intensity": null, "raman_active": true, "kinetic_energy": "Cl 95%", "motion": "stretches Pr–Cl"}, {"frequency_cm-1": 189, "symmetry": "B3u (∥ a)", "relative_intensity": 78, "raman_active": false, "kinetic_energy": "Cl 65%, Pr 34%", "motion": "stretches Pr–Cl"}, {"frequency_cm-1": 190, "symmetry": "B1u (∥ c)", "relative_intensity": 1, "raman_active": false, "kinetic_energy": "Cl 99%", "motion": "stretches Pr–Cl"}, {"frequency_cm-1": 195, "symmetry": "Ag", "relative_intensity": null, "raman_active": true, "kinetic_energy": "Cl 98%", "motion": "stretches Pr–Cl"}, {"frequency_cm-1": 195, "symmetry": "B1g", "relative_intensity": null, "raman_active": true, "kinetic_energy": "Cl 92%", "motion": "stretches Pr–Cl"}, {"frequency_cm-1": 196, "symmetry": "B2u (∥ b)", "relative_intensity": 81, "raman_active": false, "kinetic_energy": "Cl 80%, Pr 20%", "motion": "stretches Pr–Cl"}, {"frequency_cm-1": 196, "symmetry": "Au", "relative_intensity": null, "raman_active": false, "kinetic_energy": "Cl 81%, Pr 19%", "motion": "stretches Pr–Cl"}, {"frequency_cm-1": 197, "symmetry": "B2g", "relative_intensity": null, "raman_active": true, "kinetic_energy": "Cl 87%", "motion": "stretches Pr–Cl"}, {"frequency_cm-1": 197, "symmetry": "B3g", "relative_intensity": null, "raman_active": true, "kinetic_energy": "Cl 94%", "motion": "stretches Pr–Cl"}, {"frequency_cm-1": 201, "symmetry": "B3u (∥ a)", "relative_intensity": 5, "raman_active": false, "kinetic_energy": "Cl 95%", "motion": "stretches Pr–Cl"}, {"frequency_cm-1": 204, "symmetry": "B1u (∥ c)", "relative_intensity": 97, "raman_active": false, "kinetic_energy": "Cl 69%, Pr 30%", "motion": "stretches Pr–Cl"}, {"frequency_cm-1": 207, "symmetry": "Ag", "relative_intensity": null, "raman_active": true, "kinetic_energy": "Cl 73%, Pr 27%", "motion": "stretches Pr–Cl"}, {"frequency_cm-1": 208, "symmetry": "B3g", "relative_intensity": null, "raman_active": true, "kinetic_energy": "Cl 80%, Pr 20%", "motion": "stretches Pr–Cl"}, {"frequency_cm-1": 209, "symmetry": "B2g", "relative_intensity": null, "raman_active": true, "kinetic_energy": "Cl 83%, Pr 16%", "motion": "stretches Pr–Cl"}, {"frequency_cm-1": 210, "symmetry": "B3u (∥ a)", "relative_intensity": 33, "raman_active": false, "kinetic_energy": "Cl 72%, Pr 27%", "motion": "stretches Pr–Cl"}, {"frequency_cm-1": 211, "symmetry": "Ag", "relative_intensity": null, "raman_active": true, "kinetic_energy": "Cl 89%", "motion": "stretches Pr–Cl"}, {"frequency_cm-1": 214, "symmetry": "B2g", "relative_intensity": null, "raman_active": true, "kinetic_energy": "Cl 81%, Pr 19%", "motion": "stretches Pr–Cl"}, {"frequency_cm-1": 215, "symmetry": "B1g", "relative_intensity": null, "raman_active": true, "kinetic_energy": "Cl 80%, Pr 20%", "motion": "stretches Pr–Cl"}, {"frequency_cm-1": 230, "symmetry": "Ag", "relative_intensity": null, "raman_active": true, "kinetic_energy": "Cl 98%", "motion": "stretches Pr–Cl"}, {"frequency_cm-1": 232, "symmetry": "B2g", "relative_intensity": null, "raman_active": true, "kinetic_energy": "Cl 99%", "motion": "stretches Pr–Cl"}, {"frequency_cm-1": 233, "symmetry": "B1u (∥ c)", "relative_intensity": 0, "raman_active": false, "kinetic_energy": "Cl 66%, Pr 32%", "motion": "stretches Pr–Cl"}, {"frequency_cm-1": 244, "symmetry": "B3u (∥ a)", "relative_intensity": 0, "raman_active": false, "kinetic_energy": "Cl 99%", "motion": "stretches Pr–Cl"}, {"frequency_cm-1": 247, "symmetry": "B1u (∥ c)", "relative_intensity": 4, "raman_active": false, "kinetic_energy": "Cl 100%", "motion": "stretches Pr–Cl"}]}, "ground_state": {"method": "r²SCAN+rVV10", "program": "our DFT code", "energy_above_hull_meV_per_atom": 12, "magnetic_order_without_4f_moments": "none"}, "notes_on_the_results": {"notes": ["The second strongest line, at 204 cm⁻¹, is 97% as strong as the strongest, so a small error could make them change places.", "The Born charges, as means over directions and each element's atoms, are 3.96 for Pr, 2.20 for In and −1.67 for Cl. A line's dipole needn't follow from the mean Born charges, since their principal values run from 1.81 to 2.62 for In and from −2.12 to −1.12 for Cl."]}, "run_times": {"this_property": ["Our DFT code, r²SCAN+rVV10 finite-difference Γ-point phonons with their ground state (32 atoms, 24 k-points): 41 min on 16 vCPUs (Intel Xeon).", "Our DFT code, r²SCAN DFPT permittivity and Born charges with their ground state (32 atoms, 24 k-points, 144-point k-mesh for the field's response in a reduced basis): 16 min on 16 vCPUs (AMD EPYC).", "Together these used 15 vCPU-hours."]}}